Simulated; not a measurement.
{"formula": "SrAlGe", "space_group": "P-6m2", "property": "Bader charges", "method": {"name": "r²SCAN, with Bader's analysis of the density", "program": "our DFT code", "known_error": "In our tests on over 100 crystals, our DFT code's and VASP's mean charges of an element differed by 0.01 e in the median, and by about 0.3 e at most, in perchlorates, where our DFT code's match a calculation with all the electrons."}, "notes": ["A Bader charge is not an oxidation state: in a salt it's usually smaller, and in an alloy it also counts how the atoms share the space.", "Our own script averages the atoms' charges, and gives any maximum of the density on a bond between two like atoms of a non-metal or metalloid to those atoms.", "Electrons between the atoms, as in an electride, count as an atom's unless the density has a maximum there."], "values": {"mean_charges_e": {"Sr": 1.33, "Al": 1.03, "Ge": -2.36}, "mean_basin_volumes_Å3": {"Sr": 20.6, "Al": 16.7, "Ge": 39.1}}, "structure": {"cell": {"a": 4.298, "c": 4.772}, "sites": [["Sr", "1a", 0, 0, 0], ["Al", "1d", "1/3", "2/3", 0.5], ["Ge", "1f", "2/3", "1/3", 0.5]], "relaxed_in": "r²SCAN", "starting_structure": "a calculated one from the Materials Project"}, "ground_state": {"method": "r²SCAN", "program": "our DFT code", "energy_above_hull_meV_per_atom": 0, "magnetic_order": "none"}, "run_times": {"this_property": ["Our DFT code, r²SCAN single point with Bader charges (3 atoms, 3,584 k-points): 18 s on 4 vCPUs (Intel Xeon)."]}}